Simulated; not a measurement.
{"formula": "MnPS3", "space_group": "P-31m", "property": "lattice thermal conductivity", "of": {"temperature_K": 600}, "method": {"name": "the phonons' Boltzmann equation with three-phonon, four-phonon and isotope scattering but none by spins, and wave-like tunnelling between branches, on forces from r²SCAN+rVV10", "program": "The DFT code, phono3py 4.13 and FourPhonon 1.3, with our own scripts for the force constants", "known_error": "In our test of r²SCAN+rVV10 near 300 K on 14 crystals of layers or chains, and none of molecules, it was typically a factor of 1.4 from the measured value, and mostly too high. None of those was a metal or a magnet, or held hydrogen."}, "notes": ["The crystal is taken as perfectly ordered, and any mixing of its elements on one kind of site, as in a solid solution, would usually lower the conductivity, and greatly if their masses differ widely.", "The conductivity is a mean over directions, for the perfect lattice as it is at 0 K, whether or not that survives to this temperature.", "The force constants were fitted to the forces in 50 randomly displaced supercells, with Born charges found by perturbation theory with PBEsol+U, on the crystal as relaxed in that, with a U of 3.9 eV on Mn.", "Across weak bonds the value is the least sure: in three layered crystals, other random supercells moved it by 11 to 24%, and the ratio of the best direction to the worst by up to 37%.", "The forces are those of the antiferromagnetic state that was calculated, at 0 K. Heat that the spins carry is left out, and so is their scattering of phonons. That scattering would lower the lattice's part, above all where the spins are disordered. In our test at 300 K, MnF₂, MnO and MnTe, and NiO and Fe₂O₃ with a U, came out at 0.7 to 1.4 times their measured conductivities, but Cr₂O₃ at 3.4 times.", "The strongest bonds set the cubic forces' share, which says little of a loosely held atom.", "The carriers' medians are weighted by the heat that each mode carries, and that of the free path needn't be the product of the other two. These medians follow whichever modes still carry the heat, so more scattering can raise them.", "The carriers' speed along a direction is only its part that way, and the figures that name no direction are of the mean.", "Branches are counted from the lowest at each wavevector.", "The phonons' mesh has 1,089 wavevectors, and a listed mode's share of the heat is that of all its equivalent wavevectors together. The modes nearest Γ also stand for the longer waves that the mesh misses, so their shares, and those of the lowest frequencies, depend on the mesh. The four-phonon rates are sampled at random, so the lifetime and share of a mode that is scattered mostly that way can be far off.", "Tunnelling between branches is in the conductivity, and is left out of the shares of the heat and of the medians.", "The heat capacity and the diffusivity too are the vibrations' alone.", "Wavevectors q are in the reciprocal axes of the conventional cell.", "The remaining notes are on the crystal's structure and ground state.", "Without a U, the gap in r²SCAN+rVV10 of a compound with moments on an open d shell can be several times too narrow.", "r²SCAN+rVV10 can choose the wrong magnetic order, or give one to a crystal that really has none."], "caution": "Some of these results are doubtful; see the notes after them.", "values": {"conductivity_W_per_m_K": 2.3, "conductivity_by_axis_W_per_m_K": {"a": 3.1, "b": 3.1, "c": 0.85}, "isotopically_pure_conductivity_W_per_m_K": 2.3, "conductivity_in_100_nm_grains_W_per_m_K": 1.8, "conductivity_by_axis_within_one_100_nm_grain_W_per_m_K": {"a": 2.4, "b": 2.4, "c": 0.57}, "frequency_below_which_heat_is_carried_in_100_nm_grains_cm-1": {"50%": 55, "90%": 109}, "percent_of_heat_by_the_lowest_three_branches_in_100_nm_grains": 78, "lattice_thermal_diffusivity_mm2_per_s": 1.2, "isochoric_heat_capacity_MJ_per_m3_K": 1.94, "heat_carriers": {"median_free_path_nm": 22, "median_speed_km_per_s": 3.2, "median_lifetime_ps": 6.3, "percent_of_heat_capacity_that_carries_half_the_heat": 0.89}, "heat_carriers_along_the_best_direction": {"median_speed_km_per_s": 2.9, "median_lifetime_ps": 5.6, "percent_of_heat_capacity_that_carries_half_the_heat": 0.54}, "heat_carriers_along_the_worst_direction": {"median_speed_km_per_s": 2.0, "median_lifetime_ps": 14, "percent_of_heat_capacity_that_carries_half_the_heat": 0.08}, "frequency_below_which_heat_is_carried_cm-1": {"50%": 42, "90%": 96}, "percent_of_heat_by_frequency_cm-1": {"0 to 20": 8, "20 to 40": 37, "40 to 60": 19, "60 to 80": 17, "80 to 100": 9, "100 to 120": 4, "120 to 140": 2, "over 140": 4}, "percent_of_heat_by_branch": {"1": 24, "2": 27, "3": 31, "4": 10, "5": 1, "6": 1, "7 to 30": 6}, "modes_that_carry_the_most_heat": [{"branch": 3, "at": "q = (1/11, 0, 1/9)", "equivalent_wavevectors": 12, "frequency_cm-1": 36, "speed_km_per_s": 5.7, "lifetime_ps": 13, "percent_of_heat": 7.3}, {"branch": 3, "at": "q = (1/11, 0, 0)", "equivalent_wavevectors": 6, "frequency_cm-1": 35, "speed_km_per_s": 5.9, "lifetime_ps": 17, "percent_of_heat": 5.4}, {"branch": 1, "at": "q = (1/11, 0, 1/9)", "equivalent_wavevectors": 12, "frequency_cm-1": 20, "speed_km_per_s": 2.7, "lifetime_ps": 34, "percent_of_heat": 4.1}, {"branch": 2, "at": "q = (1/11, 0, 1/9)", "equivalent_wavevectors": 12, "frequency_cm-1": 22, "speed_km_per_s": 3.4, "lifetime_ps": 18, "percent_of_heat": 3.4}, {"branch": 2, "at": "q = (1/11, 0, 0)", "equivalent_wavevectors": 6, "frequency_cm-1": 21, "speed_km_per_s": 3.6, "lifetime_ps": 23, "percent_of_heat": 2.7}, {"branch": 3, "at": "q = (1/11, 0, 2/9)", "equivalent_wavevectors": 12, "frequency_cm-1": 39, "speed_km_per_s": 4.4, "lifetime_ps": 9.5, "percent_of_heat": 2.6}, {"branch": 2, "at": "q = (1/11, 0, 1/3)", "equivalent_wavevectors": 12, "frequency_cm-1": 40, "speed_km_per_s": 4.6, "lifetime_ps": 9.2, "percent_of_heat": 2.4}, {"branch": 2, "at": "q = (1/11, 0, 4/9)", "equivalent_wavevectors": 12, "frequency_cm-1": 41, "speed_km_per_s": 4.7, "lifetime_ps": 8.4, "percent_of_heat": 2.4}], "heat_capacity_weighted_anharmonic_linewidth_percent_of_frequency": 4.4, "cubic_forces_at_classical_thermal_displacements_percent_of_harmonic": 22, "four_phonon_percent_of_heat_carrying_phonons_scattering": 15, "tunnelling_percent_of_conductivity": 10}, "structure": {"cell": {"a": 6.029, "c": 6.502}, "sites": [["Mn", "2c", "1/3", "2/3", 0], ["P", "2e", 0, 0, 0.169], ["S", "6k", 0.3257, 0, 0.2486]], "relaxed_in": "r²SCAN+rVV10", "starting_structure": "a calculated one from the Open Quantum Materials Database"}, "ground_state": {"method": "r²SCAN+rVV10", "program": "dft", "energy_above_hull_meV_per_atom": 0, "magnetic_order": "antiferromagnetic"}, "notes_on_the_results": {"notes": ["The conductivity would be 22% higher without four-phonon scattering, and 3% lower in the relaxation-time approximation.", "Our own correction for the longest sound waves, which phono3py's mesh samples poorly, gives 10% of the conductivity.", "The grains' walls are taken to scatter every phonon. The conductivity in grains includes 0.22 W/(m K) of tunnelling, which was calculated again with the walls' scattering added to the modes' widths. The values by axis within one grain include tunnelling.", "Tunnelling isn't calculated again for the mean values without four-phonon scattering and with one isotope of each element, but is held at 0.22 W/(m K).", "By the fitted force constants, the lowest optical mode at Γ is 76 cm⁻¹, with 68% of its kinetic energy on Mn and 32% on S; and the lowest mode of the waves that double the cell, at A, is 24 cm⁻¹, moving the atoms mostly perpendicular to c, with 51% of its kinetic energy on S, 32% on Mn and 17% on P. Under 40 cm⁻¹ the fit can be off by tens of cm⁻¹, and can hide a weak instability. A mode can be low because its atoms are heavy, so these shares needn't show which atom is held most loosely.", "At 600 K its phonons are strongly damped. Heat then also shifts their frequencies, which is left out, and can change the value by a third or more.", "A separate calculation of its harmonic spectrum, by frozen waves, found no imaginary mode at its own wavevectors."]}, "run_times": {"this_property": ["Drawing of randomly displaced supercells: 1 s on 4 vCPUs (AMD EPYC).", "r²SCAN+rVV10 single point, 54 runs (spin-polarised): from 12 s (100 atoms, 3 k-points) to 2.0 min (100 atoms, 8 k-points) on 16 vCPUs, summing to 40 min.", "PBEsol+U single point (20 atoms, 32 k-points, spin-polarised): 13 s on 4 vCPUs (Intel Xeon).", "PBEsol+U relaxation, 2 runs (20 atoms, spin-polarised): 6 s (108 k-points, 2 steps) and 12 s (32 k-points, 8 steps) on 16 vCPUs (Intel Xeon).", "PBEsol+U single point with band energies, 3 runs (20 atoms, 108 k-points, spin-polarised): from 14 s (bands at 39 k-points) to 19 s (bands at 35 k-points) on 16 vCPUs (Intel Xeon), summing to 48 s.", "PBEsol+U DFPT permittivity and Born charges with their ground state (20 atoms, 48 k-points, further k-points of its own for the field's response, spin-polarised): 72 s on 16 vCPUs (Intel Xeon).", "phono3py and FourPhonon, phonon Boltzmann transport with three-phonon scattering and randomly sampled four-phonon processes, after a fit of force constants to given forces (10 atoms, 1,089 three-phonon q-points): 5.2 min on 16 vCPUs (Intel Xeon).", "Together these used 13 vCPU-hours."]}}